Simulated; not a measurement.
{"formula": "Ti6ZnBi", "space_group": "Pm-3", "property": "magnetic moments under pressure", "method": {"name": "r²SCAN, from cells of slightly less and more volume with the shape and atoms relaxed, at 0 K", "program": "dft", "known_error": "In our tests of r²SCAN on three strongly magnetic metals, the net moment's fall with pressure was within 12% of the measured one in two of them, but three times too small in YFe₂, and in 29 crystals whose d ln m/d ln V was 1 or more, another meta-GGA found no magnetic order in half, and typically differed by a factor of two in the rest."}, "notes": ["The values leave out spin–orbit coupling.", "The remaining notes are on the crystal's structure and ground state.", "r²SCAN can give a metal moments that are too large, or that the real one lacks, and can choose the wrong order."], "caution": "The crystal's structure or ground state is in some doubt; see the notes after the results.", "values": {"log_moment_slope_with_log_volume": 3.95, "hydrostatic_bulk_modulus_GPa": 102}, "structure": {"cell": {"a": 5.194}, "sites": [["Ti", "6f", 0.2401, 0, 0.5], ["Zn", "1a", 0, 0, 0], ["Bi", "1b", 0.5, 0.5, 0.5]], "relaxed_in": "r²SCAN", "starting_structure": "a calculated one from the Open Quantum Materials Database"}, "ground_state": {"method": "r²SCAN", "program": "dft", "energy_above_hull_meV_per_atom": 41, "magnetic_order": "antiferromagnetic", "kind_of_order_is_decided_in_this_method": false}, "notes_on_the_results": {"notes": ["With 2% less and more volume (steps of 0.02 in ln V), and the shape and atoms relaxed, in the same magnetic order, the pressure changes by +2.13 and −1.95 GPa, which is a bulk modulus of 102 GPa.", "The integral of the spin density's size, which is 0.55 μB per atom, changes by −7.94% when squeezed and by +7.88% when stretched, so d ln m/d ln V is 3.95.", "The remaining notes are on the crystal's structure and ground state.", "The magnetic order is undecided, since the lowest states are too close to rank with confidence.", "In its magnetic order, a distortion strains the crystal by up to 0.2% and shifts atoms by up to 0.03 Å, which is averaged out in the structure that is given."]}, "run_times": {"this_property": ["r²SCAN relaxation in a fixed cell, 5 runs (16 atoms, 7×7×7 k-mesh, spin-polarised): from 39 s (2 steps) to 48 s (3 steps) on 16 vCPUs (AMD EPYC), summing to 3.5 min."]}}